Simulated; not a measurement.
{"material": "ZrSeS on HfS₂", "family": "stacked monolayers of transition-metal dichalcogenides", "design": {"first": "HfS2", "second": "ZrSeS"}, "what": "The band offsets of one monolayer on another. The barrier for an electron is the second sheet's conduction edge less the first's, and for a hole the first's valence edge less the second's. Where a sheet's two faces are of different elements, the one named last faces the other sheet. A polar sheet's free structure may be given either way up. No sheet's stability was tested. Structures are Cartesian, in Å.", "method": "Each free sheet is relaxed in r²SCAN+rVV10 within its structure type, after a rough relaxation in PBEsol. Its band edges against the vacuum are HSE06's, with r²SCAN's shift by spin–orbit coupling. A slightly strained common cell, relaxed in r²SCAN+rVV10, adds the dipole that joining makes. It stands for a twisted or incommensurate stack, on which the spacing and binding depend. The sheets' mixing of states and screening of each other are left out, as are excitons, and an alloy is one ordered cell. All is in VASP, without spin polarisation.", "check_against_measurements": {"summary": "Five measured barriers for electrons, all between dichalcogenides of Mo, W or Pt, were missed by 0.07 eV on average, and the difference between two that share a sheet by 0.13 eV, against 0.29 for predicting no change. Three are differences of excitons' energies that neglect their binding, so are probably too small (Baranowski 2017, Catanzaro 2023, Zhao 2024), one is converted from a valence offset (Li 2021, with Goryca 2019's gaps), and the only one from tunnelling spectra was missed by 0.26 eV (Zhang 2025). No polar sheet, no sheet of Zr, Hf or Pd, and no gap or binding energy was checked.", "properties": {"barrier for electrons": {"bar": "missed, with only five measured junctions and four independent changes, where it asks for six of each (their error in a change was 0.13 eV, against 0.29 for predicting none)", "least_change_taken_as_resolved": "0.3 eV"}}, "failed": {"barrier for holes": "an error in a change of 1.12 eV, against a bar of 0.35 and 1.07 for predicting no change, mostly through three doubtful measurements among nine"}}, "caution": "Some of these results are doubtful; see the notes after them.", "first": {"name": "HfS2", "formula": "HfS2", "structure_type": "octahedra, like CdI₂", "edges_against_the_facing_vacuum_eV": {"r2SCAN": {"valence": -6.692, "conduction": -5.065}, "HSE06": {"valence": -6.999, "conduction": -4.911}, "HSE06_with_spin_orbit_shift": {"valence": -6.925, "conduction": -4.918}}, "edges_in_this_cell's_zone": ["Γ", "M"], "gap_eV": 2.007, "least_direct_gap_eV": 2.883, "vacuum_rise_from_far_to_facing_side_eV": 0.0, "before_relaxing": {"symbols": ["S", "Hf", "S"], "cell": [[3.6465, 0.0, 0.0], [-1.82325, 3.157962, 0.0], [0.0, 0.0, 16.877623]], "positions": [[-0.0, 2.105308, 7.0], [0.0, 0.0, 8.438812], [1.82325, 1.052654, 9.877623]]}, "relaxed": {"symbols": ["S", "Hf", "S"], "cell": [[3.628752, 0.0, 0.0], [-1.814376, 3.142591, 0.0], [0.0, 0.0, 16.875097]], "positions": [[-0.0, 2.095061, 7.0], [-0.0, 0.0, 8.437548], [1.814376, 1.04753, 9.875097]]}}, "second": {"name": "ZrSeS", "formula": "ZrSeS", "structure_type": "octahedra, like CdI₂", "edges_against_the_facing_vacuum_eV": {"r2SCAN": {"valence": -6.17, "conduction": -5.092}, "HSE06": {"valence": -6.421, "conduction": -4.932}, "HSE06_with_spin_orbit_shift": {"valence": -6.305, "conduction": -4.929}}, "edges_in_this_cell's_zone": ["Γ", "M"], "gap_eV": 1.376, "least_direct_gap_eV": 1.981, "vacuum_rise_from_far_to_facing_side_eV": -0.084, "before_relaxing": {"symbols": ["S", "Zr", "Se"], "cell": [[3.6751, 0.0, 0.0], [-1.83755, 3.18273, 0.0], [0.0, 0.0, 17.151943]], "positions": [[-0.0, 2.12182, 7.0], [0.0, 0.0, 8.450097], [1.83755, 1.06091, 10.151943]]}, "relaxed": {"symbols": ["S", "Zr", "Se"], "cell": [[3.73564, 0.0, 0.0], [-1.86782, 3.235159, 0.0], [0.0, 0.0, 17.006284]], "positions": [[-0.0, 2.156773, 7.0], [-0.0, 0.0, 8.38677], [1.86782, 1.078386, 10.006284]]}}, "alignment": "type I, with both carriers lowest in ZrSeS", "barriers_from_first_into_second_eV": {"electron": -0.004, "hole": -0.626}, "stack": {"principal_strains": [[0.0148, 0.0148], [-0.0142, -0.0142]], "spacing_A": 3.326, "rigid_binding_meV_per_A2": 13.57, "rise_of_second_sheet_by_the_dipole_eV": 0.007, "before_relaxing": {"symbols": ["S", "Hf", "S", "S", "Hf", "S", "S", "Hf", "S", "S", "Hf", "S", "S", "Hf", "S", "S", "Hf", "S", "S", "Hf", "S", "S", "Zr", "Se", "S", "Zr", "Se", "S", "Zr", "Se", "S", "Zr", "Se", "S", "Zr", "Se", "S", "Zr", "Se", "S", "Zr", "Se"], "cell": [[9.7432, 0.0, 0.0], [-4.871601, 8.437859, 0.0], [0.0, 0.0, 23.283381]], "positions": [[4.175657, 0.803606, 7.0], [6.263486, 1.205408, 8.437548], [4.8716, 2.81262, 9.875097], [3.479714, 4.419831, 7.0], [5.567543, 4.821634, 8.437548], [4.175657, 6.428845, 9.875097], [0.695942, 2.009014, 7.0], [2.783771, 2.410817, 8.437548], [1.391886, 4.018028, 9.875097], [2.783771, 8.036057, 7.0], [0.0, 0.0, 8.437548], [8.351315, 1.607211, 9.875097], [-1e-06, 5.62524, 7.0], [2.087828, 6.027042, 8.437548], [0.695943, 7.634254, 9.875097], [6.959428, 3.214423, 7.0], [-0.695943, 3.616225, 8.437548], [-2.087829, 5.223437, 9.875097], [-3.479715, 6.830648, 7.0], [-1.391886, 7.232451, 8.437548], [2.087829, 0.401803, 9.875097], [5.877543, 0.973605, 13.277097], [7.269429, 2.580817, 14.663867], [5.1816, 2.98262, 16.283381], [3.093771, 3.384422, 13.277097], [4.485657, 4.991634, 14.663867], [2.397829, 5.393437, 16.283381], [-2.473772, 8.206056, 13.277097], [3.789714, 1.375408, 14.663867], [1.701886, 1.777212, 16.283381], [0.31, 5.795239, 13.277097], [1.701885, 7.402451, 14.663867], [-0.385943, 7.804254, 16.283381], [-0.385943, 2.179014, 13.277097], [1.005943, 3.786225, 14.663867], [-1.081886, 4.188029, 16.283381], [3.789714, 7.000648, 13.277097], [0.31, 0.17, 14.663867], [7.965372, 0.571803, 16.283381], [6.573485, 4.589831, 13.277097], [-1.777829, 6.197042, 14.663867], [5.877543, 6.598846, 16.283381]]}, "relaxed": {"symbols": ["S", "Hf", "S", "S", "Hf", "S", "S", "Hf", "S", "S", "Hf", "S", "S", "Hf", "S", "S", "Hf", "S", "S", "Hf", "S", "S", "Zr", "Se", "S", "Zr", "Se", "S", "Zr", "Se", "S", "Zr", "Se", "S", "Zr", "Se", "S", "Zr", "Se", "S", "Zr", "Se"], "cell": [[9.7432, 0.0, 0.0], [-4.871601, 8.437859, 0.0], [0.0, 0.0, 23.205035]], "positions": [[4.176563, 0.803521, 7.000262], [6.263425, 1.205274, 8.412125], [4.872484, 2.813068, 9.827963], [3.47887, 4.418784, 7.000037], [5.567494, 4.821345, 8.411888], [4.179665, 6.425798, 9.818058], [0.694749, 2.010036, 7.0], [2.783587, 2.411337, 8.412162], [1.391722, 4.0198, 9.829348], [2.783319, 8.035137, 7.000154], [-0.000179, 0.000396, 8.411501], [8.347313, 1.603251, 9.824035], [0.000376, 5.62532, 7.000418], [2.087251, 6.026907, 8.412715], [0.693635, 7.633684, 9.829019], [6.959269, 3.215232, 7.000197], [-0.695631, 3.616404, 8.412771], [-2.083831, 5.223509, 9.824938], [-3.478696, 6.830876, 7.000218], [-1.391498, 7.232017, 8.412267], [2.08488, 0.407007, 9.818134], [5.879091, 0.974653, 13.146384], [7.26914, 2.580072, 14.561635], [5.181743, 2.982609, 16.204073], [3.094662, 3.384721, 13.146454], [4.486521, 4.990284, 14.560495], [2.397512, 5.393039, 16.203363], [-2.472251, 8.203349, 13.157192], [3.790059, 1.375446, 14.56235], [1.702011, 1.77799, 16.203803], [0.307982, 5.794755, 13.145378], [1.700968, 7.403133, 14.562878], [-0.385143, 7.804104, 16.205035], [-0.381887, 2.180074, 13.150635], [1.004731, 3.786926, 14.562028], [-1.082089, 4.188511, 16.203712], [3.787611, 7.003921, 13.157452], [0.310164, 0.169856, 14.562012], [7.9657, 0.571873, 16.203905], [6.570891, 4.587702, 13.149755], [-1.777834, 6.197228, 14.562721], [5.877646, 6.598236, 16.203815]]}}, "notes_on_the_results": {"warnings": ["One barrier is too near zero for this method to settle the type of alignment."]}, "run_times": ["r²SCAN+rVV10 relaxation of a free sheet in VASP, on 9×9 k-points, 2 runs (3 atoms): 265 to 398 s each on 16 vCPUs (AMD EPYC, Intel Xeon).", "r²SCAN and HSE06 bands of a free sheet in VASP, on 18×18 k-points (3 atoms): 206 s on 16 vCPUs (Intel Xeon).", "r²SCAN bands of a free sheet with spin–orbit coupling in VASP, on 36×36 k-points (3 atoms): 525 s on 16 vCPUs (AMD EPYC).", "r²SCAN and HSE06 bands of a free sheet in VASP, on 12×12 k-points (3 atoms): 125 s on 16 vCPUs (Intel Xeon).", "r²SCAN bands of a free sheet with spin–orbit coupling in VASP, on 24×24 k-points (3 atoms): 272 s on 16 vCPUs (AMD EPYC).", "r²SCAN+rVV10 search for the stack's spacing in VASP, on 3×3 k-points (42 atoms): 1,131 s on 16 vCPUs (AMD EPYC).", "r²SCAN+rVV10 relaxation of the stack in VASP, on 3×3 k-points (42 atoms): 1,027 s on 16 vCPUs (AMD EPYC).", "r²SCAN+rVV10 energy and dipole of the stack in VASP, on 3×3 k-points (42 atoms): 659 s on 16 vCPUs (AMD EPYC).", "r²SCAN+rVV10 energy and dipole of the stack's lower sheet in VASP, on 3×3 k-points (21 atoms): 413 s on 16 vCPUs (AMD EPYC).", "r²SCAN+rVV10 energy and dipole of the stack's upper sheet in VASP, on 3×3 k-points (21 atoms): 321 s on 16 vCPUs (AMD EPYC)."]}